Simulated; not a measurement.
{"property": "binding of a point defect to a dislocation", "host": "Si", "host_structure": "diamond-cubic", "dislocation": "90° Shockley partial", "burgers_vector": "1/6⟨112⟩, 2.22 Å long", "line": "⟨110⟩", "glide_plane": "{111}", "form": "glide set, with the single-period reconstruction, which in r²SCAN lies 0.06 eV/Å above the lowest form found", "defect": "Rh in place of Si", "series": ["Substitutes for Si, and its vacancy, at the 90° Shockley partial (single period) in Si, by defect", "Rh in place of Si at the dislocations of Si, by dislocation", "Substitutional Rh at the 90° Shockley partial (single period) in diamond-cubic elements, by host"], "definition": "The defect's energy in the perfect crystal less that at its best place found at the core, each over the same cell without it, so that a positive value means attraction. The defect is defined by the atoms added and removed, and may take any shape. The main value has the Fermi level at the middle of each method's own gap, and on each side the charge that HSE06 makes stable there, among those found. The cores' own bands keep their filling.", "cell": "A periodic cell of 576 atoms, 15.4 Å long along the line, has two straight dislocations of opposite sign, joined by a ribbon of intrinsic stacking fault. Each lies 19 Å from the nearest other, and the cell was strained to cancel its mean stress, except along the line. One dislocation takes the defect.", "method": "Plane-wave PAW DFT in our DFT code, at 0 K, with no vibrations or spin–orbit coupling. Every run has a cutoff of 330 eV (the middle of its fade, and below the program's default for many elements) and Gaussian smearing of 0.01 eV. r²SCAN relaxed the structures, at its own lattice. The values in HSE06 and a dielectric-dependent r²SCAN hybrid (8.5% exact exchange, which is 1/ε∞ in r²SCAN) are single points on those. Each supercell's energy follows our DFT code's search for lower electronic states, magnetic ones included. The reference is a perfect supercell of 576 atoms with the same length along the line. Forces are under 0.02 eV/Å, at the k-point (¼, ¼, ¼). Charged cells have Kumagai and Oba's correction, with r²SCAN's static permittivity (a mean of 11.7), and the two cells are aligned by the potential at the atoms farthest from the cores. A charge counts only where our own test finds its carriers bound to the defect, and not spread through the cell or along a core. A carrier that only a hybrid's own relaxation would trap is missed.", "search": "At the core the learned potential PET-MAD made 64 relaxations, from unlike sites and from random leaps. At each charge of the main search another learned potential relaxed 44 starts. DFT relaxed 10 structures: the lowest of those and some sites picked for their strain or bonding, and at other charges its own lowest and some with a bond opened. The perfect crystal was searched likewise, with 3 in DFT.", "known_errors": "This kind of calculation missed its small check against measurements. In Si, r²SCAN binds neutral O 44% and neutral B 90% more strongly than measured, and neutral Au 53% more weakly, though measurements average over sites. A weaker check of sites, mostly against images of nitride alloys, passed with 9 of 10: in eight cases in GaN, AlN and diamond (four from one experiment) r²SCAN puts the solute on the observed side of the core, as its size alone would, and in GaN it picks the dislocation that gathers more Al, but not the one that gathers more Mg. Binding energies in other hosts, and the charge levels, are unchecked. In 15 repeats, a cell with 1.8 times the atoms changed r²SCAN's binding by 0.025 eV (3%) on average, and by up to 0.08 eV (20%) for a charged dopant in GaAs. In 5, a longer line changed it by 0.016 eV (1%) on average. In 29 random cases, two searches from different seeds, one twice as wide and neither with exchanges of atoms, gave main values within 0.05 eV in 25. For a vacancy and an interstitial in SiC they differed by 0.6 and 0.7 eV (19 and 66%). In 6 cases the energy at some charge differed by over 0.1 eV, so the other charges and the levels are less sure. On 67 bindings in 14 semiconductors, r²SCAN in VASP differed by 0.024 eV (2%) on average, and at most by 0.18 eV (43%), for Cu in InP. That leaves out five in which VASP ended in another spin state, and those in which it gave no value. In 58 tests of r²SCAN, PBEsol and RPBE on small cells, these settings gave forces within 0.5% of those at 600 eV with the default cores.", "charge": {"at_the_core": -1, "in_the_perfect_crystal": 1}, "binding_energy_eV": {"r²SCAN": 1.28, "HSE06": 1.46, "dielectric-dependent r²SCAN hybrid": 1.39}, "agreement": "All find attraction. They span 0.18 eV, or 13% of their mean size.", "by_charge": {"+1": {"r²SCAN at the core": "5 Si at 2.33–2.71 Å, 0.0 μB", "r²SCAN in the perfect crystal": "4 Si at 2.33 Å, 0.0 μB", "binding_eV": {"r²SCAN": 0.75}}, "0": {"r²SCAN at the core": "5 Si at 2.33–2.70 Å, 1.0 μB", "r²SCAN in the perfect crystal": "4 Si at 2.31–2.33 Å, 1.0 μB", "binding_eV": {"r²SCAN": 1.13, "HSE06": 1.23}}, "−1": {"r²SCAN at the core": "4 Si at 2.28–2.39 Å, 0.0 μB", "r²SCAN in the perfect crystal": "4 Si at 2.29–2.30 Å, 0.0 μB", "binding_eV": {"r²SCAN": 1.66, "HSE06": 1.77}}}, "charge_levels": {"about": "Transitions between the charges that count, in eV above the perfect crystal's valence edge, so with no shallow, hydrogen-like ones. HSE06 has only the charges that r²SCAN makes stable in or near its gap, at the core or in the crystal. The core's are given only within the window in which the clean core stays neutral, as judged by the clean array's bands and by opening a bond to trap two carriers.", "r²SCAN": {"crystal's_gap": 0.77, "in_the_perfect_crystal": {"+1/0": 0.43, "0/−1": 0.72}, "window": [0.08, 0.59], "at_the_core": {"0/−1": 0.19}, "binding_eV_with_the_Fermi_level_at_the_window's_ends": [0.78, 1.53]}, "HSE06": {"crystal's_gap": 1.15, "in_the_perfect_crystal": {"+1/0": 0.59, "0/−1": 0.88}, "window": [0.1, 0.98], "at_the_core": {"0/−1": 0.34}, "binding_eV_with_the_Fermi_level_at_the_window's_ends": [0.74, 1.77]}}, "by_place": {"about": "r²SCAN's binding at each unlike place that it relaxed, with the charge 0 there and in the perfect crystal. It leaves out 1 where the defect didn't hold that charge or the other dislocation changed, which may be lower.", "columns": ["x from the core's middle (Å)", "y", "the clean site's volume (% over the crystal's)", "nearest atoms", "binding (eV)"], "rows": [[-0.6, -0.3, 0.0, "5 Si at 2.33–2.70 Å", 1.13], [-1.6, 0.1, 1.1, "5 Si at 2.23–2.71 Å", 0.77], [-0.5, -3.6, -6.1, "4 Si at 2.27–2.35 Å", 0.29], [-8.2, 10.0, 0.0, "4 Si at 2.30–2.33 Å", 0.09, "between the dislocations"], [0.6, 3.4, 6.3, "4 Si at 2.31–2.41 Å", 0.06]]}, "structures_in_r²SCAN": {"about": "Of the main states. Atoms are given in Å from the guest, with z along the line, and at the core y normal to {111}. The crystal's nearest neighbours are 2.36 Å apart. A Löwdin charge depends on its basis, and suits only a comparison of the two places.", "clean_core": {"period_ang": 3.85, "in_7.70_ang_of_line": {"rings_of_3_4_5_or_7_atoms": {"5": 2, "7": 6}, "atoms_without_their_four_usual_neighbours": {}}, "shortest_and_longest_bonds_ang": {"Si–Si": [2.31, 2.45]}, "least_and_greatest_bond_angle_deg": [97, 134]}, "at_the_core": {"ang_from_the_core's_middle": 0.7, "side": "level with its middle", "clean_site's_Voronoi_volume_percent_over_the_crystal's": 0.0, "clean_site's_neighbours": {"Si": 4}, "electron's_potential_energy_at_the_clean_site_over_the_far_atoms'_eV": -0.08, "nearest_atoms": "4 Si at 2.28–2.39 Å", "ang_off_its_site": 0.49, "host_atoms_that_moved_over_0.3_bonds": 0, "Lowdin_charge_e": 0.18, "moment_added_to_the_cell_muB": 0.0, "charge_correction_eV": 0.07, "atoms": ["Rh 0.00 0.00 0.00", "Si -1.10 0.55 -1.92", "Si -0.71 -2.20 0.16", "Si -1.44 0.54 1.79", "Si 1.92 -0.25 -1.41", "Si 2.76 0.65 0.60", "Si 1.80 -0.24 2.66", "Si -0.95 2.96 -1.72", "Si 0.22 -3.28 -1.71", "Si -0.43 -0.25 3.69", "Si -1.03 2.92 2.10", "Si 2.40 -2.52 -1.60", "Si 0.21 -3.32 2.05", "Si 2.53 3.01 0.35", "Si -3.50 -0.06 -1.85", "Si -0.31 -0.23 -4.06", "Si 2.34 -2.50 2.31", "Si -3.72 -0.04 2.01"]}, "in_the_perfect_crystal": {"nearest_atoms": "4 Si at 2.33 Å", "ang_off_its_site": 0.0, "host_atoms_that_moved_over_0.3_bonds": 0, "Lowdin_charge_e": 0.17, "moment_added_to_the_cell_muB": 0.0, "charge_correction_eV": 0.06, "atoms": ["Rh 0.00 0.00 0.00", "Si -2.19 -0.78 0.00", "Si 0.00 2.33 0.00", "Si 1.10 -0.78 1.90", "Si 1.10 -0.78 -1.90", "Si -1.11 3.12 1.93", "Si -3.32 0.01 1.93", "Si -1.12 3.12 -1.93", "Si 2.23 3.12 0.00", "Si -0.01 0.01 3.84", "Si 3.33 0.01 1.91", "Si -3.32 0.01 -1.93", "Si 3.33 0.01 -1.91", "Si -2.20 -3.15 0.00", "Si 1.10 -3.15 1.91", "Si -0.01 0.01 -3.84", "Si 1.10 -3.15 -1.91"]}}, "run_times": ["r²SCAN relaxation of the host alone in the dipole's cell, with a search for lower electronic states, in our DFT code (576 atoms): 340 s on 32 vCPUs (AMD EPYC).", "a search of a defect's sites and shapes, with the learned potential PET-MAD, 2 runs (576 atoms): 221 to 263 s each on 16 vCPUs (AMD EPYC).", "r²SCAN relaxation of the defect in the dipole's cell, with a search for lower electronic states, in our DFT code, 10 runs (576 atoms): 37 to 76 s each on one H100.", "relaxations with a learned potential, and not DFT, 6 runs (576 atoms): 4 to 10 s each on one shared H100.", "HSE06 single point of the defect in the dipole's cell, with a search for lower electronic states, in our DFT code, 3 runs (576 atoms): 57 to 134 s each on one H100.", "HSE06 single point of the host alone in the dipole's cell, with a search for lower electronic states, in our DFT code (576 atoms): 47 s on one H200.", "r²SCAN relaxation of carriers that the clean core traps, in the dipole's cell, with a search for lower electronic states, in our DFT code, 2 runs (576 atoms): 328 to 1,663 s each on 32 vCPUs (AMD EPYC).", "dielectric-dependent r²SCAN hybrid single point of the defect in the dipole's cell, with a search for lower electronic states, in our DFT code (576 atoms): 73 s on one H100.", "dielectric-dependent r²SCAN hybrid single point of the host alone in the dipole's cell, with a search for lower electronic states, in our DFT code (576 atoms): 59 s on one H200.", "r²SCAN relaxation of the host alone in the perfect supercell, with a search for lower electronic states, in our DFT code (576 atoms): 321 s on 32 vCPUs (AMD EPYC).", "r²SCAN relaxation of the defect in the perfect supercell, with a search for lower electronic states, in our DFT code, 3 runs (576 atoms): 690 to 1,535 s each on 32 vCPUs (AMD EPYC, Intel Xeon).", "HSE06 single point of the defect in the perfect supercell, with a search for lower electronic states, in our DFT code, 3 runs (576 atoms): 50 to 73 s each on one H200.", "HSE06 single point of the host alone in the perfect supercell, with a search for lower electronic states, in our DFT code (576 atoms): 47 s on one H100.", "dielectric-dependent r²SCAN hybrid single point of the defect in the perfect supercell, with a search for lower electronic states, in our DFT code (576 atoms): 66 s on one H200.", "dielectric-dependent r²SCAN hybrid single point of the host alone in the perfect supercell, with a search for lower electronic states, in our DFT code (576 atoms): 56 s on one H200."]}